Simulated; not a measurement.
{"series": "Responses to fields and strains: ZrO2 with 2 X on cation sites, in a cell of 32 formula units, as a (001) film at -3% strain", "what_changes": "the element X", "about": "These values are gathered from the members' own records, and the series may have further members that aren't given here. A pair of members is compared in the methods that have both. The methods disagree on it if two put it in opposite orders, each by more than any stated margin, and it's otherwise too close to tell if one is within that margin. Signs are counted likewise. A percentage is null where the mean size is within the margin. Agreement between methods doesn't show that they're right.", "quantities": [{"quantity": "the polar phase's static permittivity normal to the film", "methods_and_checks": ["DFT, for one domain at 0 K, from structures that the learned potential PET-MAD proposed. Each functional has its own relaxations. Against measurements, the static permittivity of stress-free cells in r²SCAN+rVV10 had errors of −31 to +145% (8 values) in HfO2 and its alloys and −11 to +27% (6 values) in ZrO2 and its alloys."], "members": [{"member": "Si", "r²SCAN+rVV10": 27.4, "r²SCAN": 28.3, "PBEsol": 28.1, "LDA": 26.4}, {"member": "Ge", "r²SCAN+rVV10": 28.9, "r²SCAN": 29.8, "PBEsol": 29.5, "LDA": 28.5}, {"member": "Ce", "r²SCAN+rVV10": 27.9, "r²SCAN": 28.4, "PBEsol": 28.9, "LDA": 27.8}, {"member": "Ti", "r²SCAN+rVV10": 27.4, "r²SCAN": 28.2, "PBEsol": 27.8, "LDA": 26.1}], "agreement": {"margin": 0.3, "all methods": {"on_each_member's_sign": {"agree": 4, "disagree": 0}, "on_each_pair's_order": {"agree": 3, "disagree": 0, "too_close_to_tell": 3}}, "r²SCAN against r²SCAN+rVV10": {"on_each_member's_sign": {"agree": 4, "disagree": 0}, "on_each_pair's_order": {"agree": 3, "disagree": 0, "too_close_to_tell": 3}, "mean_difference": 0.775, "mean_absolute_difference_as_percent_of_the_mean_size": 2.8, "mean_absolute_difference_in_changes_between_members_as_percent_of_their_mean_size": 26.0}, "PBEsol against r²SCAN+rVV10": {"on_each_member's_sign": {"agree": 4, "disagree": 0}, "on_each_pair's_order": {"agree": 5, "disagree": 0, "too_close_to_tell": 1}, "mean_difference": 0.675, "mean_absolute_difference_as_percent_of_the_mean_size": 2.4, "mean_absolute_difference_in_changes_between_members_as_percent_of_their_mean_size": 38.0}, "LDA against r²SCAN+rVV10": {"on_each_member's_sign": {"agree": 4, "disagree": 0}, "on_each_pair's_order": {"agree": 5, "disagree": 0, "too_close_to_tell": 1}, "mean_difference": -0.7, "mean_absolute_difference_as_percent_of_the_mean_size": 2.5, "mean_absolute_difference_in_changes_between_members_as_percent_of_their_mean_size": 84.0}}}, {"quantity": "the polar phase's e33, in C/m²", "methods_and_checks": ["DFT, for one domain at 0 K, from structures that the learned potential PET-MAD proposed. Each functional has its own relaxations. Signs are for an axis along the polarisation, as counted from the fluorite structure. This quantity wasn't checked against measurements in HfO2 or ZrO2."], "members": [{"member": "Si", "r²SCAN+rVV10": 0.01, "r²SCAN": 0.32, "PBEsol": 0.09, "LDA": -0.4}, {"member": "Ge", "r²SCAN+rVV10": -0.92, "r²SCAN": -0.73, "PBEsol": -0.83, "LDA": -1.16}, {"member": "Ce", "r²SCAN+rVV10": -0.74, "r²SCAN": -0.47, "PBEsol": -0.65, "LDA": -0.98}, {"member": "Ti", "r²SCAN+rVV10": -0.52, "r²SCAN": -0.35, "PBEsol": -0.44, "LDA": -0.77}], "agreement": {"margin": 0.015, "all methods": {"on_each_member's_sign": {"agree": 3, "disagree": 1}, "on_each_pair's_order": {"agree": 6, "disagree": 0}}, "r²SCAN against r²SCAN+rVV10": {"on_each_member's_sign": {"agree": 3, "disagree": 0, "too_close_to_tell": 1}, "on_each_pair's_order": {"agree": 6, "disagree": 0}, "mean_difference": 0.235, "mean_absolute_difference_as_percent_of_the_mean_size": 42.9, "mean_absolute_difference_in_changes_between_members_as_percent_of_their_mean_size": 16.6}, "PBEsol against r²SCAN+rVV10": {"on_each_member's_sign": {"agree": 3, "disagree": 0, "too_close_to_tell": 1}, "on_each_pair's_order": {"agree": 6, "disagree": 0}, "mean_difference": 0.085, "mean_absolute_difference_as_percent_of_the_mean_size": 15.5, "mean_absolute_difference_in_changes_between_members_as_percent_of_their_mean_size": 1.3}, "LDA against r²SCAN+rVV10": {"on_each_member's_sign": {"agree": 3, "disagree": 0, "too_close_to_tell": 1}, "on_each_pair's_order": {"agree": 6, "disagree": 0}, "mean_difference": -0.285, "mean_absolute_difference_as_percent_of_the_mean_size": 52.1, "mean_absolute_difference_in_changes_between_members_as_percent_of_their_mean_size": 17.3}}}, {"quantity": "the polar phase's d33 with its plane clamped, in pm/V", "methods_and_checks": ["DFT, for one domain at 0 K, from structures that the learned potential PET-MAD proposed. Each functional has its own relaxations. Signs are for an axis along the polarisation, as counted from the fluorite structure. This quantity wasn't checked against measurements in HfO2 or ZrO2."], "members": [{"member": "Si", "r²SCAN+rVV10": 0.01, "r²SCAN": 0.96, "PBEsol": 0.25, "LDA": -1.1}, {"member": "Ge", "r²SCAN+rVV10": -2.2, "r²SCAN": -1.72, "PBEsol": -2.05, "LDA": -2.75}, {"member": "Ce", "r²SCAN+rVV10": -1.81, "r²SCAN": -1.15, "PBEsol": -1.63, "LDA": -2.34}, {"member": "Ti", "r²SCAN+rVV10": -1.27, "r²SCAN": -0.86, "PBEsol": -1.09, "LDA": -1.82}], "agreement": {"margin": 0.05, "all methods": {"on_each_member's_sign": {"agree": 3, "disagree": 1}, "on_each_pair's_order": {"agree": 6, "disagree": 0}}, "r²SCAN against r²SCAN+rVV10": {"on_each_member's_sign": {"agree": 3, "disagree": 0, "too_close_to_tell": 1}, "on_each_pair's_order": {"agree": 6, "disagree": 0}, "mean_difference": 0.625, "mean_absolute_difference_as_percent_of_the_mean_size": 47.3, "mean_absolute_difference_in_changes_between_members_as_percent_of_their_mean_size": 25.1}, "PBEsol against r²SCAN+rVV10": {"on_each_member's_sign": {"agree": 3, "disagree": 0, "too_close_to_tell": 1}, "on_each_pair's_order": {"agree": 6, "disagree": 0}, "mean_difference": 0.188, "mean_absolute_difference_as_percent_of_the_mean_size": 14.2, "mean_absolute_difference_in_changes_between_members_as_percent_of_their_mean_size": 3.8}, "LDA against r²SCAN+rVV10": {"on_each_member's_sign": {"agree": 3, "disagree": 0, "too_close_to_tell": 1}, "on_each_pair's_order": {"agree": 6, "disagree": 0}, "mean_difference": -0.685, "mean_absolute_difference_as_percent_of_the_mean_size": 51.8, "mean_absolute_difference_in_changes_between_members_as_percent_of_their_mean_size": 24.3}}}, {"quantity": "the tetragonal phase's static permittivity normal to the film, with its fourfold axis along the film's normal", "methods_and_checks": ["DFT, for one domain at 0 K, from structures that the learned potential PET-MAD proposed. Each functional has its own relaxations. Against measurements, the static permittivity of stress-free cells in r²SCAN+rVV10 had errors of −31 to +145% (8 values) in HfO2 and its alloys and −11 to +27% (6 values) in ZrO2 and its alloys."], "members": [{"member": "Si", "note": "In every method the tetragonal cell has distorted with the cell's own period, and only 53 to 60% of the Hf and Zr that could have eight bonds keep them. That can halve its permittivity.", "r²SCAN+rVV10": 19.4, "r²SCAN": 20.4, "PBEsol": 21.1, "LDA": 19.6}, {"member": "Ge", "note": "In r²SCAN the tetragonal cell has distorted with the cell's own period, and only 60% of the Hf and Zr that could have eight bonds keep them. That can halve its permittivity. The other methods are in a less distorted form.", "r²SCAN+rVV10": 18.0, "r²SCAN": 18.9, "PBEsol": 19.3, "LDA": 19.5}, {"member": "Ce", "r²SCAN+rVV10": 18.9, "r²SCAN": 18.7, "PBEsol": 20.4, "LDA": 21.0}, {"member": "Ti", "r²SCAN+rVV10": 18.4, "r²SCAN": 18.2, "PBEsol": 19.8, "LDA": 20.9}], "agreement": {"margin": 0.2, "all methods": {"on_each_member's_sign": {"agree": 4, "disagree": 0}, "on_each_pair's_order": {"agree": 0, "disagree": 3, "too_close_to_tell": 3}}, "r²SCAN against r²SCAN+rVV10": {"on_each_member's_sign": {"agree": 4, "disagree": 0}, "on_each_pair's_order": {"agree": 4, "disagree": 1, "too_close_to_tell": 1}, "mean_difference": 0.375, "mean_absolute_difference_as_percent_of_the_mean_size": 3.1, "mean_absolute_difference_in_changes_between_members_as_percent_of_their_mean_size": 100.0}, "PBEsol against r²SCAN+rVV10": {"on_each_member's_sign": {"agree": 4, "disagree": 0}, "on_each_pair's_order": {"agree": 6, "disagree": 0}, "mean_difference": 1.48, "mean_absolute_difference_as_percent_of_the_mean_size": 7.9, "mean_absolute_difference_in_changes_between_members_as_percent_of_their_mean_size": 27.7}, "LDA against r²SCAN+rVV10": {"on_each_member's_sign": {"agree": 4, "disagree": 0}, "on_each_pair's_order": {"agree": 2, "disagree": 2, "too_close_to_tell": 2}, "mean_difference": 1.58, "mean_absolute_difference_as_percent_of_the_mean_size": 8.4, "mean_absolute_difference_in_changes_between_members_as_percent_of_their_mean_size": 159.6}}}, {"quantity": "the monoclinic phase's static permittivity normal to the film, with its long axis (when stress-free) along the film's normal and its twofold axis in the film's plane", "methods_and_checks": ["DFT, for one domain at 0 K, from structures that the learned potential PET-MAD proposed. Each functional has its own relaxations. Against measurements, the static permittivity of stress-free cells in r²SCAN+rVV10 had errors of −31 to +145% (8 values) in HfO2 and its alloys and −11 to +27% (6 values) in ZrO2 and its alloys."], "members": [{"member": "Si", "r²SCAN+rVV10": 16.0, "r²SCAN": 16.2, "PBEsol": 16.9, "LDA": 15.9}, {"member": "Ge", "r²SCAN+rVV10": 15.9, "r²SCAN": 16.2, "PBEsol": 16.5, "LDA": 15.7}, {"member": "Ce", "note": "In every method the monoclinic cell lies 40 to 43% of the way from the pure phase to the tetragonal phase, so its permittivity can be far from an undistorted one's.", "r²SCAN+rVV10": 18.3, "r²SCAN": 18.6, "PBEsol": 19.2, "LDA": 18.5}, {"member": "Ti", "r²SCAN+rVV10": 16.5, "r²SCAN": 16.7, "PBEsol": 16.9, "LDA": 16.1}], "agreement": {"margin": 0.2, "all methods": {"on_each_member's_sign": {"agree": 4, "disagree": 0}, "on_each_pair's_order": {"agree": 4, "disagree": 0, "too_close_to_tell": 2}}, "r²SCAN against r²SCAN+rVV10": {"on_each_member's_sign": {"agree": 4, "disagree": 0}, "on_each_pair's_order": {"agree": 5, "disagree": 0, "too_close_to_tell": 1}, "mean_difference": 0.25, "mean_absolute_difference_as_percent_of_the_mean_size": 1.5, "mean_absolute_difference_in_changes_between_members_as_percent_of_their_mean_size": 5.2}, "PBEsol against r²SCAN+rVV10": {"on_each_member's_sign": {"agree": 4, "disagree": 0}, "on_each_pair's_order": {"agree": 4, "disagree": 0, "too_close_to_tell": 2}, "mean_difference": 0.7, "mean_absolute_difference_as_percent_of_the_mean_size": 4.2, "mean_absolute_difference_in_changes_between_members_as_percent_of_their_mean_size": 23.4}, "LDA against r²SCAN+rVV10": {"on_each_member's_sign": {"agree": 4, "disagree": 0}, "on_each_pair's_order": {"agree": 4, "disagree": 0, "too_close_to_tell": 2}, "mean_difference": -0.125, "mean_absolute_difference_as_percent_of_the_mean_size": 1.3, "mean_absolute_difference_in_changes_between_members_as_percent_of_their_mean_size": 24.7}}}]}